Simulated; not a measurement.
{"formula": "CoNi2Ir", "space_group": "Pmm2", "property": "plasma frequency and Fermi velocity", "method": {"name": "r²SCAN", "program": "The DFT code and BoltzTraP2 26.3.1", "known_error": "In our tests on 28 metals, its plasma frequencies missed the measured ones by 13% in the median and were mostly too high, most of all in the magnets Fe and FeSn, at 1.7 and 2.6 times the measured."}, "notes": ["BoltzTraP2 interpolated the bands from 684 irreducible k-points. The sums over the Fermi surface are at 300 K, without spin–orbit coupling. The plasma frequency is Drude's, unscreened. All electrons are taken to have one mean free path λ, which isn't calculated. Correlations that make electrons heavier are left out.", "These are the figures of the magnetic order that is given, and can change much with that order.", "The remaining notes are on the crystal's structure and ground state.", "r²SCAN puts the magnetic metals Cr, Fe and Co too low in energy beside many of their compounds, so one that has been made can seem unstable, most of all where that element is among its competing phases.", "The magnetic orders were compared without spin–orbit coupling, which is strong on Ir, and can change which is lowest.", "r²SCAN can give a metal moments that are too large, or that the real one lacks, and can choose the wrong order."], "structure": {"cell": {"a": 2.586, "b": 4.123, "c": 4.417}, "sites": [["Co", "1a", 0, 0, 0], ["Ni", "1c", 0.5, 0, 0.486], ["Ni", "1d", 0.5, 0.5, 0.1698], ["Ir", "1b", 0, 0.5, 0.6684]], "relaxed_in": "r²SCAN", "starting_structure": "a calculated one from the Alexandria database"}, "values": {"plasma_frequency_eV": 5.18, "rms_fermi_velocity_1e5_m_per_s": 3.3, "resistivity_times_mean_free_path_1e-16_ohm_m2": 7.86, "lowest_plasma_frequency_eV": 4.57, "highest_plasma_frequency_eV": 5.84, "resistivity_times_mean_free_path_along_best_axis_1e-16_ohm_m2": 6.28, "resistivity_times_mean_free_path_along_worst_axis_1e-16_ohm_m2": 9.72, "spin_polarisation_of_current_percent": 46}, "ground_state": {"method": "r²SCAN", "program": "dft", "energy_above_hull_meV_per_atom": 40, "magnetic_order": "ferromagnetic"}, "notes_on_the_results": {"notes": ["The plasma frequency is 5.84 eV along a, 5.04 along c and 4.57 along b, with a root mean square of 5.18.", "The resistivity times λ is 6.28 × 10⁻¹⁶ Ω m² along a, 8.37 along c and 9.72 along b, with a harmonic mean of 7.86.", "The mean plasma frequency is 4.42 eV for the majority spin and 2.70 eV for the minority spin, which add in squares. In these sums the two spins have 0.23 and 0.88 states per eV and atom, with root-mean-square velocities of 6.21 and 1.93 × 10⁵ m/s. With one relaxation time, the current's spin polarisation is 46%, in favour of the majority spin."]}, "run_times": {"this_property": ["r²SCAN single point with band energies, 3 runs (4 atoms, 4,356 k-points, spin-polarised): from 24 s (bands at 252 k-points) to 30 s (bands at 684 k-points) on 16 vCPUs (Intel Xeon), summing to 81 s.", "BoltzTraP2, band interpolation and Boltzmann transport, 2 runs (4 atoms): 18 s (13 bands, 252 irreducible k-points) and 19 s (14 bands, 684 irreducible k-points) on 4 vCPUs (AMD EPYC).", "Together these used 24 vCPU-minutes."]}}